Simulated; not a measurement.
{"property": "capture of carriers at a defect's level", "host": "bixbyite In₂O₃", "formula": "In2O3", "space_group": "Ia-3", "defect": "C on a site of O", "symbol": "C_O", "level": "(+6/+5)", "series": ["Capture at the levels of C_O in bixbyite In₂O₃", "Capture at the (+6/+5) level of C_O in bixbyite In₂O₃, alone and with a neighbouring defect", "Capture at the (+6/+5) level of defects on a site of O in bixbyite In₂O₃", "Capture at the (+6/+5) level of C on an anion's site, in several hosts"], "method": "Every value is calculated by DFT, and not measured, in our plane-wave PAW DFT code. Each is under its method's name: the screened hybrid HSE06; DD-r²SCAN, which is r²SCAN with a share of 1/ε∞ = 0.232 of unscreened exact exchange; the middle-range hybrid HISS; or plain r²SCAN, whose gap is too narrow. The cell has 160 sites, on r²SCAN's lattice, with one mean-value k-point and smooth cutoffs centred on 510 eV (HSE06 and HISS) and 540 eV (DD-r²SCAN and r²SCAN). Each charge's start came from a search of many sites, shapes and spins in r²SCAN and HSE06, on an earlier build, or from further HSE06 relaxations that bettered it. HSE06 relaxed those starts. To find two states that a downhill path joins, one charge's structure is then given the other charge and relaxed. Each method relaxed both states at those spins, and followed each along the line through the minima, with closed shells kept unpolarised. Lower electronic states were searched for at both minima's structures, and not at the other points. The points take a looser SCF tolerance than the default, which moved a test's energy by under 0.2 meV. Where the carrier leaves its orbital on the defect, the difference of the two curves is extended as a straight line. Levels have Kumagai and Oba's correction (Phys. Rev. B 89, 195205), and count from that method's own band edges. The ions beyond the cell are added, as a second vibration that a point charge displaces, to the relaxation energies, Huang–Rhys factors, light, barriers and cross-sections. Cross-sections follow Alkauskas, Yan and Van de Walle (Phys. Rev. B 90, 075202), on each method's anharmonic curves. All take HSE06's electron–phonon coupling with the bands within 26 meV of the edge, uncorrected for the cell's charge, and a point charge's Sommerfeld factor at HSE06's harmonic mean mass. That analysis is by our own code. There is no spin–orbit coupling, dispersion term, vibrational entropy or narrowing of the gap by vibrations.", "lab_check": {"result": "This kind missed most of the marks that were set before it was compared with measurements. Only its levels passed. The figures are HSE06's, mostly for Si, Ge and GaN, and no gate oxide or silicon nitride was checked.", "levels": "Passed in HSE06 and DD-r²SCAN, and missed in the other two. 55 of 57 were found, and missed by 0.13 eV on average (10% of the gap), and by up to 0.67. DD-r²SCAN's missed by 0.13, HISS's by 0.18 and r²SCAN's by 0.28. Differences within a host missed by 0.14 eV, which is 90% of their mean size, though those over 0.2 eV had the right sign in 93% of pairs. The only three in oxides (Ga₂O₃ and ZnO) were all about 0.4 eV too shallow (34 to 71% of their depth). HSE06's gaps of GaN and AlN are 8% too narrow, and the other hybrids' 5 to 16% too wide. Oxides' gaps may be further off.", "relaxation_energies": "Missed. 20 were too large by 0.17 eV on average (53% of the measured mean), as an offset and not a factor, and the other hybrids' were larger still. In GaN about 0.07 eV of that comes from how the measured ones are defined. Changes within a host were good to 28%, and those over 0.1 eV had the right sign in 96% of pairs. Ten phonon energies were 37% too low, largely as they leave out the ions beyond the cell.", "light": "Missed. All 16 energies were too low, by 0.45 eV on average (17%; DD-r²SCAN's missed by 12% and HISS's by 11%) and by up to 1.3 in ZnO, though changes over 0.2 eV within a host all had the right sign. Ten widths in GaN were within 11% on average, but their order was unreliable.", "cross_sections": "Missed badly. 30 of 44 got a value. The 16 that release under three times their relaxation energy were off by a median factor of 10, and by up to 10⁵. The other 14 were off by a median factor of about 6,000, and by up to 10¹⁰ or more, nearly all too low, as were all 7 at attractive centres.", "barriers": "Missed. The cross-sections' own had a value for only 11, which missed by 0.02 eV on average, or as much as their size. Of the 16 classical barriers on the curves, 8 were under 0.1 eV, and the rest were 0.12 to 2.3 eV. So a high barrier or a small cross-section here doesn't show that the real capture is slow."}, "known_error": "A random sample, of 69 levels of 25 defects, was repeated in HSE06 in a cell about twice as large, at one k-point. In gaps over 2 eV the levels moved by 0.3% of the gap on average, the relaxation energies by 1.5% of their mean and the barriers by 5% of theirs. In narrower gaps those were 1.3%, 7% and 27%, the last mostly in a few cases. Cross-sections typically moved under twofold, but at worst by over 10⁵ (in Ge). By the later, fuller set of those repeats, about one in nine distances between the minima, and one in seven Huang–Rhys factors, moved by 10% or more. Searching 26 crossings in all coordinates changed their barriers by about 20% of their mean, and lowered 5 by over 0.1 eV. In a small cell, VASP's HSE06 repeated 172 sums of the two relaxation energies to 0.3% of their mean in the wider gaps, and to 0.5% in the narrower. In one more it ended in another electronic state, and was 55% higher. A barrier that rests on an extended curve is rough. Searching 61 defects again, with three times the random moves, found a lower state at 7 of their 183 stable charges (4%).", "definitions": "Q is the mass-weighted distance along the straight line from the higher charge's minimum (x = 0) to the lower's (x = 1). A charge's relaxation energy is its energy at the other's structure above its own minimum. Its phonon energy is from the cell's curvature along Q about that minimum, and its Huang–Rhys factor counts the phonons in its relaxation. A barrier on the curves is the least classical energy at which the two states meet, with the carrier at its band's edge. Tunnelling or a crossing off the line can make a real activation energy far lower, and a repulsive centre's field adds to it. Marcus's is (released − λ)²/4λ, for the mean relaxation energy λ, where the two are within twofold. A capture is inverted if it releases more than the final charge's relaxation energy. Light's energies are vertical ones, between the level and that band's edge. They're given where they lie in the gap and both charges keep the carrier on the defect, and don't show that it glows. A width is at half height, for a Gaussian. It takes one vibration along the line for all those in the cell, and so is narrower than they would give wherever soft and stiff ones both take part. A cross-section is for direct capture by many phonons alone, into one final structure, and is the coefficient over √(3kT/m), with the density-of-states mass. It leaves out capture through excited or hydrogen-like states, other vibrations, Auger capture and light, so a real one can be far larger. The carrier is taken to be in its band, though many oxides trap holes by themselves. A host's atom between the sites, with an empty site beside it, has sometimes just swung aside by about 1 Å, with its bonds whole. A small v is a vacancy.", "notes_with_values_in_HSE06_unless_they_name_another_method": ["In this host HSE06 traps a hole with no defect, about 0.12 eV from its band's edge. So a defect binds one only by as much as its level is deeper than that.", "Some of these results are doubtful; see the notes after them."], "band_gap_eV": {"HSE06": 2.6, "DD-r²SCAN": 3.52, "HISS": 3.55, "r²SCAN": 1.67}, "level_above_valence_band_eV": {"HSE06": 1.47, "DD-r²SCAN": 1.95, "HISS": 2.2, "r²SCAN": 0.62}, "distance_between_the_minima_u½Å": {"HSE06": 2.59, "DD-r²SCAN": 3.26, "HISS": 3.32, "r²SCAN": 2.31}, "longest_move_of_an_atom_Å": {"HSE06": 0.13, "DD-r²SCAN": 0.18, "HISS": 0.18, "r²SCAN": 0.12}, "part_of_each_relaxation_energy_from_ions_beyond_the_cell_eV": 0.22, "states": [{"charge": 6, "net_spin_μB": 0, "structure_in_HSE06": "One C lies between the sites, with 4 O at 1.37 to 1.41 Å. A 4-fold site of O is empty, 2.53 Å from the C. Of the host's other atoms, these have drawn apart: In–O from 2.23 to 3.01 Å, In–O from 2.21 to 3.33 Å and In–O from 2.21 to 3.26 Å.", "relaxation_energy_eV": {"HSE06": 0.6, "DD-r²SCAN": 0.84, "HISS": 0.91, "r²SCAN": 0.49}, "phonon_energy_meV": {"HSE06": 22, "DD-r²SCAN": 22, "HISS": 22, "r²SCAN": 20}, "Huang_Rhys_factor": {"HSE06": 21.0, "DD-r²SCAN": 32.0, "HISS": 34.0, "r²SCAN": 16.0}}, {"charge": 5, "net_spin_μB": 1, "structure_in_HSE06": "One C lies between the sites, with 4 O at 1.37 to 1.41 Å. A 4-fold site of O is empty, 2.61 Å from the C. Of the host's other atoms, these have drawn apart: In–O from 2.23 to 2.91 Å, In–O from 2.21 to 3.35 Å and In–O from 2.21 to 3.31 Å.", "relaxation_is_a_rough_one_from_an_extended_curve_in": "HSE06, DD-r²SCAN, HISS and r²SCAN", "relaxation_energy_eV": {"HSE06": 0.48, "DD-r²SCAN": 0.57, "HISS": 0.78, "r²SCAN": 0.33}, "phonon_energy_meV": {"HSE06": 13, "DD-r²SCAN": 18, "HISS": 19, "r²SCAN": 11}, "Huang_Rhys_factor": {"HSE06": 23.0, "DD-r²SCAN": 22.0, "HISS": 33.0, "r²SCAN": 12.0}}], "electron_capture": {"reaction": "C_O(+6) + e⁻ → C_O(+5)", "centre": "attractive", "energy_released_eV": {"HSE06": 1.14, "DD-r²SCAN": 1.57, "HISS": 1.34, "r²SCAN": 1.05}, "barrier_rests_on_an_extended_curve_in": "HSE06, DD-r²SCAN, HISS and r²SCAN", "barrier_on_the_curves_eV": {"DD-r²SCAN": "0.2 to 0.5, by where the extension begins", "r²SCAN": "0.3 to 0.4, by where the extension begins"}, "Marcus's_barrier_eV": {"HSE06": 0.16, "DD-r²SCAN": 0.26, "HISS": 0.07, "r²SCAN": 0.25}, "absorbed_light_that_frees_the_carrier_eV": {"HSE06": 1.74, "DD-r²SCAN": 2.41, "HISS": 2.25, "r²SCAN": 1.55}, "no_cross_section": "No usable electron–phonon coupling was obtained."}, "hole_capture": {"reaction": "C_O(+5) + h⁺ → C_O(+6)", "centre": "repulsive", "energy_released_eV": {"HSE06": 1.47, "DD-r²SCAN": 1.95, "HISS": 2.2, "r²SCAN": 0.62}, "barrier_on_the_curves_eV": {"r²SCAN": 0.0}, "Marcus's_barrier_eV": {"HSE06": 0.4, "DD-r²SCAN": 0.55, "HISS": 0.54, "r²SCAN": 0.03}, "emitted_light_eV": {"HSE06": 0.87, "DD-r²SCAN": 1.11, "HISS": 1.29, "r²SCAN": 0.12}, "its_width_at_0_K_eV": {"HSE06": 0.4, "DD-r²SCAN": 0.43, "HISS": 0.44}, "doubts_on_the_cross_section": "The coupling along the line is very weak, as it is where symmetry forbids it, so other vibrations, or a band just past the edge, may carry the capture. A point charge overstates the repulsion of so heavy or weakly screened a carrier.", "direct_multiphonon_cross_section_at_300_K_cm²": {"HSE06": "under 1e-24", "DD-r²SCAN": "under 1e-24", "HISS": "under 1e-24"}, "in_HSE06": {"coupling_eV_per_u½Å": 0.0018, "coupling_taken_at": "C_O(+5)", "Sommerfeld_factor_at_300_K": 3.7e-20}}, "agreement_between_methods": {"the_level_lies": {"in the gap's upper half": "HSE06, DD-r²SCAN and HISS", "in the gap's lower half": "r²SCAN"}, "the_lower_barrier_on_the_curves_is": {"the hole's": "HSE06", "the electron's": "HISS"}, "the_electron's_capture_is": {"inverted": "HSE06, DD-r²SCAN, HISS and r²SCAN"}, "the_hole's_capture_is": {"inverted": "HSE06, DD-r²SCAN, HISS and r²SCAN"}, "range_of_λ_among_the_hybrids_as_percent_of_its_mean": 44}, "atoms_in_HSE06": {"orbital_that_takes_the_carrier": "By Löwdin's projections at x = 0.75 and one k-point, which can make like atoms differ, it has 10% on In2 (mostly p), 8% on In1 (mostly p) and 6% on In3 (mostly s), and 20% on the half of the atoms that is furthest from the defect.", "bonds_and_near_distances_that_change_most_Å_from_+6_to_+5": ["O1–In5 2.490 → 2.353", "In9–O6 2.497 → 2.378", "In8–O5 2.375 → 2.292", "In2–O1 2.283 → 2.360", "In6–O4 2.419 → 2.357", "In7–O3 2.418 → 2.372"], "columns": "atom | place at x = 0, in Å from the defect's middle | move to x = 1, in Å | moments at x = 0 and 1, in μB | Bader charges likewise", "nearest_atoms": ["C1 | -0.61 -0.72 -0.83 | -0.04 -0.04 -0.06 | 0.00 0.01 | 2.12 2.11", "O1 | 0.16 0.14 -1.58 | -0.05 -0.07 -0.10 | 0.00 0.02 | -1.27 -1.28", "O2 | -1.33 -1.56 -1.66 | -0.07 -0.05 -0.03 | 0.00 0.01 | -1.25 -1.26", "O3 | -1.47 0.04 -0.03 | -0.02 -0.03 -0.05 | 0.00 0.02 | -1.23 -1.24", "O4 | 0.23 -1.46 0.01 | -0.03 -0.04 -0.06 | 0.00 0.02 | -1.23 -1.23", "In1 | 2.32 1.78 2.08 | -0.07 -0.02 -0.05 | 0.00 0.11 | 1.92 1.79", "In2 | -0.79 2.00 -0.68 | 0.10 -0.01 0.09 | 0.00 0.13 | 1.94 1.79", "In3 | 2.10 -0.56 -0.67 | -0.03 0.04 0.03 | 0.00 0.09 | 1.94 1.85", "O5 | 3.19 0.29 0.83 | 0.11 0.01 -0.03 | 0.00 0.04 | -1.28 -1.28", "In4 | -1.02 -1.16 1.87 | 0.05 0.05 -0.04 | 0.00 0.05 | 1.93 1.90", "O6 | 0.58 2.50 2.89 | 0.01 0.06 0.08 | 0.00 0.03 | -1.30 -1.30", "O7 | -2.18 -2.47 0.76 | 0.00 0.01 0.03 | 0.00 0.01 | -1.27 -1.28", "In5 | -0.72 -0.87 -3.68 | 0.00 0.01 0.00 | 0.00 0.01 | 1.98 1.97", "In6 | -0.80 -3.58 -0.55 | -0.01 0.00 0.01 | 0.00 0.01 | 1.98 1.97", "In7 | -3.45 -1.25 -0.55 | 0.00 0.00 0.01 | 0.00 0.01 | 1.96 1.95", "In8 | 4.37 1.75 -0.62 | 0.01 -0.01 0.01 | 0.00 0.01 | 1.98 1.98", "In9 | 1.84 3.90 4.53 | -0.01 -0.01 -0.02 | 0.00 0.01 | 1.98 1.98"]}, "curves_in_HSE06": {"columns": "x | Q in u½Å | the cell's energy in eV above its own minimum, of C_O(+6) | of C_O(+5). Brackets mark a point that the curve leaves out, as one charge's electrons are changing their state there or before it, and a dash one that wasn't obtained.", "points": ["-2.72 | -7.05 | 2.599 | (2.751)", "-1.99 | -5.14 | 1.395 | (1.562)", "-1.29 | -3.33 | 0.594 | (0.762)", "-0.61 | -1.58 | 0.137 | (0.285)", "0.00 | 0.00 | 0.000 | (0.080)", "0.25 | 0.65 | 0.023 | (0.043)", "0.50 | 1.29 | 0.094 | (0.021)", "0.75 | 1.94 | 0.212 | 0.006", "1.00 | 2.59 | 0.380 | 0.000", "2.23 | 5.76 | 1.930 | 0.392", "2.47 | 6.40 | 2.389 | 0.609", "3.09 | 8.00 | (3.749) | 1.415", "3.70 | 9.58 | (5.337) | 2.616"]}, "host_crystal": {"primitive_cell_Å": ["5.0785 5.0785 5.0785", "5.0785 -5.0785 -5.0785", "-5.0785 5.0785 -5.0785"], "supercell_matrix": [[-1, 1, 0], [-1, -1, -2], [-1, -2, -1]], "nearest_image_Å": 14.4, "means_over_directions_in_r²SCAN": {"optical_permittivity": 4.31, "static_permittivity": 10.5, "mean_longitudinal_optical_phonon_meV": 70}, "masses_of_one_band_and_valley_in_HSE06": {"electron": {"density_of_states": 0.22, "harmonic_mean": 0.22}, "hole": {"density_of_states": 5.0, "harmonic_mean": 4.4}}}, "notes_on_the_results": {"notes_with_values_in_HSE06_unless_they_name_another_method": ["In C_O(+6), C has left its site.", "In C_O(+5), C has left its site.", "C_O(+5) is never the lowest charge (a negative U), by at least 0.11 eV: +6 and +4 are equal at 1.36 eV from the valence band's edge.", "In HSE06, DD-r²SCAN, HISS and r²SCAN the charge correction of C_O(+6) is large or fits poorly, so the level is less sure.", "In HSE06, DD-r²SCAN, HISS and r²SCAN the charge correction of C_O(+5) is large or fits poorly, so the level is less sure."]}, "run_times": ["HSE06 relaxation and search for lower electronic states in our DFT code, 3 runs (160 atoms): 25 to 31 s each on one H100.", "HSE06 in our DFT code: both charges' relaxations, the points of both curves, and the searches for lower electronic states (160 atoms): 226 s on one H100.", "HSE06 relaxation of the perfect supercell, and band edges in the primitive cell, in our DFT code (160 atoms): 18 s on one H200.", "HSE06 electron–phonon couplings with the band edges in our DFT code (160 atoms): 168 s on one H100.", "DD-r²SCAN in our DFT code: both charges' relaxations, the points of both curves, and the searches for lower electronic states (160 atoms): 236 s on one H100.", "DD-r²SCAN relaxation of the perfect supercell, and band edges in the primitive cell, in our DFT code (160 atoms): 17 s on one H100.", "HISS in our DFT code: both charges' relaxations, the points of both curves, and the searches for lower electronic states (160 atoms): 297 s on one H100.", "HISS relaxation of the perfect supercell, and band edges in the primitive cell, in our DFT code (160 atoms): 38 s on one H200.", "r²SCAN in our DFT code: both charges' relaxations, the points of both curves, and the searches for lower electronic states (160 atoms): 885 s on 32 vCPUs (AMD EPYC 9755).", "r²SCAN relaxation of the perfect supercell, and band edges in the primitive cell, in our DFT code (160 atoms): 28 s on 32 vCPUs (AMD EPYC)."]}